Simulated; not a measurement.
{"formula": "CaHfS3", "space_group": "Pnma", "property": "vacancy", "of": {"defect": "Hf vacancy", "charge": 0}, "method": {"name": "r²SCAN supercell, relaxed in a fixed cell", "program": "dft", "known_error": "In 25 pure metals the vacancy's energy was 0.3 eV from the measured one on average and up to 1.1 eV off, and five vacancies other than O's in compounds with a gap were 0.2 to 1.1 eV too low; no alloy or metallic compound was checked, and of magnetic compounds only two oxides, whose O vacancies were 0.3 and 0.9 eV too high."}, "notes": ["It is in a supercell of 80 atoms that repeats every 13.1 Å.", "In the compound the chemical potential of Hf is at most its element's, and wherever it is lower, the vacancy costs less by as much.", "Only the neutral defect was calculated, though in a crystal with a gap a charged one may cost less.", "The values leave out spin–orbit coupling.", "The remaining notes are on the crystal's structure and ground state.", "The gap in r²SCAN is typically 20 to 30% too narrow, by our tests."], "structure": {"cell": {"a": 6.999, "b": 9.562, "c": 6.533}, "sites": [["Ca", "4c", 0.0908, 0.25, 0.4681], ["Hf", "4a", 0, 0, 0], ["S", "4c", 0.4672, 0.25, 0.622], ["S", "8d", 0.1911, 0.5616, 0.6841]], "relaxed_in": "r²SCAN", "starting_structure": "a calculated one from the Materials Project"}, "values": {"formation_energy_with_its_atom_put_in_its_element_eV": 7.89, "element_as": "hcp Hf (space group P6_3/mmc)", "change_of_net_moment_muB": 0.0}, "ground_state": {"method": "r²SCAN", "program": "dft", "energy_above_hull_meV_per_atom": 30, "magnetic_order": "none"}, "notes_on_the_results": {"notes": ["With no atom moved, it would take 10.91 eV in a run without spin, and perhaps far less with spin. The energy with no atom moved is rough, since it adds the gain by relaxing as found on the relaxation's coarser k-points.", "Relaxing moves the nearest atoms: 6 S by between 1.06 Å inwards and 0.10 Å outwards. That counts only the distance from the site, and the whole move is up to 1.85 Å. The distances that shorten by 0.4 Å or more, to under 3.6 Å, are 2 S–S from 3.58 to 2.08 Å, 1 Ca–S from 3.95 to 3.54 Å and 1 S–S from 4.24 to 3.48 Å.", "The crystal's gap in r²SCAN is 1.83 eV, and the vacancy leaves no level deep in it, and no free electrons or holes.", "The final run's finer k-points raised the vacancy's energy by 0.11 eV, which is included. One Hf lies 9.6 Å away, about as far as the supercell reaches, yet its bond to one S, which is 7.2 Å from the defect, goes from 2.54 to 2.44 Å. So the distortion may be that of the defect and its copies together, and a lone one's may differ. A learned potential (PET-OMat) gave DFT its first guess. It also pushed the atoms around this vacancy to look for other minima, and the lowest that it reached in that way led DFT to a higher form. Nine further starting structures for DFT had a new bond or two between the vacancy's anions, or one anion moved into the empty site. One of the first kind gave the lowest form. Also relaxed: the same site from a starting structure with an anion in the empty site, 0.08 eV higher (its largest move is S's 2.09 Å and its shortest new contact is S–S at 2.07 Å); the same site from a starting structure with bonded anions, 0.17 eV higher (its largest move is S's 2.07 Å and its shortest new contact is S–S at 2.08 Å); the same site from a pushed guess, 0.23 eV higher (its largest move is S's 2.09 Å and its shortest new contact is S–S at 2.08 Å); the same site from a starting structure with bonded anions, 0.30 eV higher; the same site from a starting structure with bonded anions, 1.72 eV higher; the same site from the undistorted crystal, 1.89 eV higher; the same site from a starting structure with bonded anions, 2.20 eV higher."]}, "run_times": {"this_property": ["The learned potential PET-OMat, relaxations of a supercell with a vacancy (79 atoms, 1 defect position): 46 s on 16 vCPUs (AMD EPYC).", "r²SCAN relaxation in a fixed cell, 13 runs (4 k-points): from 46 s (79 atoms, 6 steps) to 2.9 min (79 atoms, 14 steps) on 16 vCPUs, summing to 22 min.", "r²SCAN single point, 25 runs (79 atoms): from 28 s (4 k-points) to 88 s (2×2×2 k-mesh) on 16 vCPUs (Intel Xeon), summing to 27 min.", "r²SCAN single point, 2 runs (20 atoms): 17 s (16 k-points) and 21 s (32 k-points) on 4 vCPUs (AMD EPYC).", "Together these used 13 vCPU-hours.", "Its runs, timed or not, include those on the perfect crystal, but not any shared ones behind its element's energy."]}}